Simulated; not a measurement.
{"formula": "Sr2YHfAs4", "space_group": "P2/m", "property": "electric field gradients and quadrupole couplings", "method": {"name": "r²SCAN+rVV10", "program": "dft", "known_error": "In our tests on 74 crystals, 83 quadrupole couplings of various elements lay typically 10% from the measured ones, and within 25% four times in five, though small ones can be far off."}, "notes": ["The gradients are for atoms at rest. Vzz is the tensor's principal value of largest size. A coupling is the size of eQVzz/h, for the isotope's tabulated quadrupole moment Q (Stone, IAEA, INDC(NDS)-0833, 2021). A site's number counts its element's sites in the structure's order.", "Spin–orbit coupling is left out, which can move the gradients at and beside Hf. In our tests it moved some heavy elements' by next to nothing, and Bi's in Bi₂Se₃ by over half."], "caution": "Some of these results are doubtful; see the notes after them.", "structure": {"cell": {"a": 7.135, "b": 4.098, "c": 7.458, "beta": 108.34}, "sites": [["Sr", "1a", 0, 0, 0], ["Sr", "1e", 0.5, 0.5, 0], ["Y", "1f", 0, 0.5, 0.5], ["Hf", "1g", 0.5, 0, 0.5], ["As", "2m", 0.2535, 0, 0.7186], ["As", "2n", 0.2748, 0.5, 0.287]], "relaxed_in": "r²SCAN+rVV10", "starting_structure": "a calculated one from the Alexandria database"}, "values": {"sites": {"Sr1": {"Vzz_1e21_V_per_m2": -1.28, "asymmetry": 0.25, "isotope": "87Sr", "quadrupole_coupling_size_MHz": 9.45, "highest_NQR_line_MHz": 1.57}, "Sr2": {"Vzz_1e21_V_per_m2": -1.45, "asymmetry": 0.18, "isotope": "87Sr", "quadrupole_coupling_size_MHz": 10.7, "highest_NQR_line_MHz": 1.78}, "Y": {"Vzz_1e21_V_per_m2": 0.88, "asymmetry": 0.71}, "Hf": {"Vzz_1e21_V_per_m2": -4.47, "asymmetry": 0.2, "isotope": "177Hf", "quadrupole_coupling_size_MHz": 364, "highest_NQR_line_MHz": 77.7}, "As1": {"Vzz_1e21_V_per_m2": 1.95, "asymmetry": 0.84, "Vzz_axis": "towards a neighbouring Hf", "isotope": "75As", "quadrupole_coupling_size_MHz": 14.7, "highest_NQR_line_MHz": 8.16}, "As2": {"Vzz_1e21_V_per_m2": -2.51, "asymmetry": 0.61, "Vzz_axis": "towards a neighbouring Sr", "isotope": "75As", "quadrupole_coupling_size_MHz": 18.9, "highest_NQR_line_MHz": 10.0}}}, "ground_state": {"method": "r²SCAN+rVV10", "program": "dft", "energy_above_hull_meV_per_atom": 62, "magnetic_order": "none"}, "notes_on_the_results": {"notes": ["By Löwdin's projections, As1's p orbital along the axis of Vzz holds 1.31 electrons, and the two across it 1.32 each on average; As2's p orbital along the axis of Vzz holds 1.32 electrons, and the two across it 1.31 each on average. These counts move charge from anions to cations, so they compare only between sites with like neighbours, and to about 0.03 electron. In our tests an imbalance of under 0.2 electron followed the gradient poorly.", "At Sr1, Sr2, Y and Hf, a coarser mesh of k-points may change the gradient by up to a quarter, or by 0.04 × 10²¹ V/m² where it is small.", "Where the asymmetry is near 1, Vzz's sign and axis say little."]}, "run_times": {"this_property": ["r²SCAN+rVV10 single point with electric field gradients, 2 runs (8 atoms): 22 s (936 k-points) and 37 s (1,936 k-points) on 16 vCPUs (AMD EPYC).", "r²SCAN+rVV10 single point (8 atoms, 420 k-points): 17 s on 16 vCPUs (AMD EPYC).", "Together these used 20 vCPU-minutes."]}}